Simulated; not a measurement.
{"formula": "FeCo2Pt5", "space_group": "Pbam", "property": "Bader charges", "method": {"name": "r²SCAN, with Bader's analysis of the density", "program": "our DFT code", "known_error": "In our tests on over 100 crystals, our DFT code's and VASP's mean charges of an element differed by 0.01 e in the median, and by about 0.3 e at most, in perchlorates, where our DFT code's match a calculation with all the electrons."}, "notes": ["Sites are numbered by element in the order of the structure's list, and are given only where an element's atoms differ by 0.05 e or more.", "A Bader charge is not an oxidation state: in a salt it's usually smaller, and in an alloy it also counts how the atoms share the space.", "Our own script averages the atoms' charges, and gives any maximum of the density on a bond between two like atoms of a non-metal or metalloid to those atoms.", "Electrons between the atoms, as in an electride, count as an atom's unless the density has a maximum there.", "The values leave out spin–orbit coupling.", "The remaining notes are on the crystal's structure and ground state.", "r²SCAN puts the magnetic metals Cr, Fe and Co too low in energy beside many of their compounds, so one that has been made can seem unstable, most of all where that element is among its competing phases.", "r²SCAN can give a metal moments that are too large, or that the real one lacks, and can choose the wrong order."], "caution": "The crystal's structure or ground state is in some doubt; see the notes after the results.", "structure": {"cell": {"a": 5.429, "b": 10.887, "c": 3.818}, "sites": [["Fe", "2a", 0, 0, 0], ["Co", "4h", 0.2486, 0.3752, 0.5], ["Pt", "2c", 0, 0.5, 0], ["Pt", "4g", 0.0142, 0.7571, 0], ["Pt", "4h", 0.2406, 0.1187, 0.5]], "relaxed_in": "r²SCAN", "starting_structure": "a calculated one from the Alexandria database"}, "values": {"mean_charges_e": {"Fe": 0.89, "Co": 0.65, "Pt": -0.44}, "charges_of_unlike_sites_e": {"Pt1": -0.46, "Pt2": -0.38, "Pt3": -0.48}, "mean_basin_volumes_Å3": {"Fe": 9.7, "Co": 10.0, "Pt": 16.6}}, "ground_state": {"method": "r²SCAN", "program": "our DFT code", "energy_above_hull_meV_per_atom": 28, "magnetic_order": "ferromagnetic", "kind_of_order_is_decided_in_this_method": false}, "notes_on_the_results": {"notes": ["The remaining notes are on the crystal's structure and ground state.", "The magnetic order is undecided, since the lowest states are too close to rank with confidence."]}, "run_times": {"this_property": ["Our DFT code, r²SCAN single point with Bader charges (16 atoms, 448 k-points, spin-polarised): 1.7 min on 16 vCPUs (Intel Xeon)."]}}